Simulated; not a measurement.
{"what": "The least recoil energy that knocks HfCl off a surface, as in sputtering and in the ion step of plasma atomic layer etching", "surface": "bare amorphous HfO₂, then modified (added HCl: 6 in the cell, or 5.0 per nm²)", "kick": "It's given to the group HfCl, led by its Hf, along the outward normal. All its atoms get the same velocity, whereas a real collision usually hits one. Of a recoil of the Hf alone, only 83% would be the motion of the group as a whole, so its threshold could be quite different.", "series": "Other records change the material, its ending, the modifier, its coverage, the kicked atoms or the angle.", "method": "Born–Oppenheimer molecular dynamics in plane-wave PAW DFT, with r²SCAN in VASP, a cutoff of 400 eV and no dipole correction. It has Γ alone, Gaussian smearing of 0.08 eV, whose free energy it follows, and the PAW files Cl, H, Hf_pv and O.", "search": "The kicked atoms are given one common velocity, and the rest start still, at 0 K. Velocity Verlet moves them on VASP's forces, with no thermostat and a time step that keeps each move under about 0.1 Å. As bonds stretch, the electrons are solved again from spin-polarised starts, and a lower state is taken. A trial near the threshold then goes back to about where that state became the lower. The energy that it still gains is added to the outward motion of the kicked atoms and their ligands. A trial ends once the leading atom has turned back, or has come clear, with whatever it carries, by 2.5 Å more than the covalent radii's sum and at least 4 Å, or by 0.8 Å less once it's over the whole slab and pulled by under 0.2 eV/Å. One that does neither in 1.6 ps or 700 steps, or that nears the slab's next image, counts as not leaving. One that is clear counts as leaving if it has energy to spare. That is its kinetic energy along the normal, less the binding that remains and the numerical drift of the total energy, of which a hot molecule, or one with atoms that weren't kicked, is charged only its rise's share. The binding comes from the slab and the fragment calculated apart, each neutral and as it stands. Kicks are tried until one that takes it off and one that doesn't lie within 6%. That assumes that a stronger kick never does less, which can fail where the atom runs into others or can take them with it. Where that seemed likely, a weaker kick was tried too.", "limits": "This is one site and one direction, and counts only the first flight. What leaves is taken to be neutral, and the electrons stay in their lowest state that was found. Their total spin is free to change, which a real flight may be too quick for, and would then cost more. There are no vibrations, which would spread the threshold, and no spin–orbit coupling, which would lower it for a heavy open-shell atom. It isn't the ion energy at which sputtering begins, since an ion passes on only part of its energy, and that has to be turned outwards.", "check_against_measurements": "Three thresholds in r²SCAN were checked against electron-beam damage. A threshold's largest part is the energy to free an atom, which was checked by 24 elements' cohesive energies, without zero-point or spin–orbit terms. In r²SCAN those are a mean of 0.36 eV (6%) off, and the differences between elements 0.51 eV (25%), of which 94% have the right sign. The three thresholds meet the marks that were set beforehand, and those differences miss theirs, of 20%. Neither check has a surface of this sort, so it's unchecked.", "slab": "Hf₂₈Cl₆H₁₂O₅₉, over 119 Å². The slab was cut from a glass that the learned potential PET-MAD-S 1.6 quenched from the melt, and that r²SCAN+rVV10 relaxed to zero stress. Its lower part is held, and carries three split water molecules. That potential placed the water, and annealed the slab, and r²SCAN+rVV10 then chose among several forms. Of the surface before its modification: This is one patch of 1.2 nm² of one glass, whose sites differ from each other and from other patches'. The modified layer is the lowest, in r²SCAN+rVV10 in our DFT code, of those that learned potentials proposed after 9,818 trial structures. A plasma leaves a layer that is less ordered, and often thicker. Its lattice is r²SCAN+rVV10's, from our DFT code. Its free atoms were relaxed in r²SCAN in VASP, to a largest force of 0.02 eV/Å.", "threshold_in_r²SCAN": {"eV": 9.66, "between_eV": [9.49, 9.829], "found": "as the middle of those two kicks, to within 1.8%", "the_Hf_leaves_just_above_it_as": "HfCl₃(OH)"}, "the_kicked_atoms": {"about": "In r²SCAN, before the kick. Bonds are judged by distance, up to 1.25 times the covalent radii's sum, but none is counted between a compound's cations, and only one for an H on a non-metal. Bader's charges scatter by about 0.1 e between like atoms.", "kicked_mass_Da": 213.9, "depth_of_the_Hf_under_the_highest_atom_Å": 2.27, "bonds_to_the_rest_Å": {"Hf–O": [1.92, 2.06, 2.26], "Hf–Cl": [2.49, 2.77]}, "bonds_within_the_group_Å": {"Hf–Cl": [2.37]}, "Bader_charges_e": {"the_kicked_Hf": 2.53, "the_whole_group": 1.89, "mean_of_the_atoms_that_hold_it": {"Cl": -0.68, "O": -1.31}}, "the_slab's_gap_on_these_k_points_eV": 4.29}, "frozen_removal_energy": {"about": "The energy to take the kicked atoms far away with every atom frozen, theirs and the slab's, as single points on the r²SCAN structure. The slab and the free atoms are each neutral, and each the lowest that a few starting spins led to. The other methods start from r²SCAN's electronic states, and only rVV10 has long-range dispersion. Nothing relaxes, so it's more than a desorption energy.", "eV": {"r²SCAN": 18.09, "r²SCAN+rVV10": 18.43, "PBEsol": 17.96, "RPBE": 16.04, "HSE06": 18.07}, "the_methods": "agree that it costs energy", "spread_eV": 2.4, "spread_%_of_r²SCAN's": 13.3, "moments_in_r²SCAN_μB": {"free HfCl": 1, "the slab that is left": 3.0}}, "trials_in_r²SCAN": [{"kick_eV": 8.066, "outcome": "the Hf turned back", "after_fs": 303, "steps_calculated": 206, "highest_rise_of_the_group's_centre_Å": 2.08, "drift_of_the_total_energy_%_of_the_kick": 5.3}, {"kick_eV": 9.49, "outcome": "HfCl₃(OH) hadn't come clear when the time ran out, though any bonds to the slab were stretched far or broken", "after_fs": 641, "steps_calculated": 701, "highest_rise_of_the_group's_centre_Å": 5.25, "drift_of_the_total_energy_%_of_the_kick": 26.5}, {"kick_eV": 9.829, "outcome": "HfCl₃(OH) leaves", "after_fs": 447, "steps_calculated": 438, "highest_rise_of_the_group's_centre_Å": 4.76, "binding_that_remains_eV": 0.1, "spare_eV": 0.52, "drift_of_the_total_energy_%_of_the_kick": 16.0}, {"kick_eV": 10.18, "outcome": "HfCl₃(OH) leaves", "after_fs": 417, "steps_calculated": 401, "highest_rise_of_the_group's_centre_Å": 4.97, "binding_that_remains_eV": 0.07, "spare_eV": 0.91, "drift_of_the_total_energy_%_of_the_kick": 13.4}, {"kick_eV": 10.92, "outcome": "HfCl₃(OH) leaves", "after_fs": 334, "steps_calculated": 279, "highest_rise_of_the_group's_centre_Å": 4.79, "binding_that_remains_eV": 0.16, "spare_eV": 1.53, "drift_of_the_total_energy_%_of_the_kick": 8.9}, {"kick_eV": 12.57, "outcome": "HfCl₃(OH) leaves", "after_fs": 275, "steps_calculated": 219, "highest_rise_of_the_group's_centre_Å": 4.77, "kinetic_energy_along_the_normal_eV": 3.0, "binding_that_remains_eV": 0.16, "spare_eV": 2.63, "drift_of_the_total_energy_%_of_the_kick": 7.0}, {"kick_eV": 16.63, "outcome": "HfCl₃(OH) leaves", "after_fs": 230, "steps_calculated": 156, "highest_rise_of_the_group's_centre_Å": 5.1, "kinetic_energy_along_the_normal_eV": 4.98, "binding_that_remains_eV": 0.13, "spare_eV": 4.67, "drift_of_the_total_energy_%_of_the_kick": 2.9}, {"kick_eV": 25.62, "outcome": "HfCl₂O leaves", "after_fs": 207, "steps_calculated": 150, "highest_rise_of_the_group's_centre_Å": 6.51, "kinetic_energy_along_the_normal_eV": 10.09, "binding_that_remains_eV": 0.24, "spare_eV": 9.63, "drift_of_the_total_energy_%_of_the_kick": 1.8}], "the_slowest_flight_that_left": {"about": "In r²SCAN, after the kick of 9.829 eV. The rise, the kinetic energy and the pull are along the normal, for the centre of mass of the kicked atoms with any ligands that hung on them, less any that have broken away. Their moment is that within the PAW spheres, which hold only part of it.", "columns": ["fs", "rise_Å", "kinetic_energy_eV", "the_cell's_potential_energy_eV", "pull_back_eV_per_Å", "moment_μB"], "rows": [[17.8, 0.51, 8.13, 1.35, 5.52, 0.0], [38.8, 1.02, 4.9, 3.73, 6.65, 0.0], [67.3, 1.51, 2.28, 5.2, 3.8, 0.0], [107.8, 2.0, 1.24, 6.06, 1.64, 0.0], [164.8, 2.51, 0.77, 7.04, -0.63, 0.0], [215.45, 3.0, 1.06, 6.68, 0.84, 0.0], [274.19, 3.51, 0.85, 6.45, -0.96, 0.0], [327.37, 4.0, 6.49, 2.53, 0.0], [399.23, 4.5, 0.5, 7.21, 0.31, 0.0]], "hardest_pull_eV_per_Å": 6.72, "at_a_rise_of_Å": 0.92, "as_HfCl₃(OH)_comes_clear": {"angle_from_the_normal_deg": 10, "kinetic_energy_of_its_sideways_motion_eV": 0.03, "kinetic_energy_of_its_rotation_and_vibration_eV": 0.97, "kinetic_energy_of_the_slab_eV": 1.76, "largest_move_of_an_atom_of_the_slab_Å": 2.71}}, "tests_of_the_method": {"The frozen removal energy in r²SCAN on a shifted 2×2 mesh": {"eV": 18.09, "difference_eV": 0.01, "difference_%": 0.0}}, "structure": {"about": "In Å, with atoms counted from 0.", "cell": [[11.045, 0.0, 0.0], [-0.301, 10.819, 0.0], [0.0, 0.0, 27.5]], "symbols": ["O", "O", "O", "Hf", "Hf", "O", "O", "O", "Hf", "O", "Hf", "Hf", "O", "O", "O", "O", "O", "Hf", "O", "Hf", "Hf", "O", "O", "O", "O", "O", "O", "Hf", "O", "O", "Hf", "O", "Hf", "Hf", "O", "Hf", "O", "O", "O", "Hf", "O", "H", "H", "O", "H", "H", "O", "H", "H", "O", "Hf", "O", "O", "O", "O", "O", "Hf", "Hf", "O", "O", "Hf", "O", "O", "Hf", "O", "O", "O", "O", "Hf", "O", "Hf", "O", "Hf", "O", "O", "O", "O", "Hf", "O", "Hf", "O", "Hf", "Hf", "O", "O", "O", "O", "Hf", "O", "O", "O", "O", "Hf", "H", "H", "Cl", "H", "Cl", "Cl", "Cl", "Cl", "Cl", "H", "H", "H"], "positions": [[4.261, 1.958, 4.916], [9.528, 8.735, 4.066], [10.165, 4.413, 4.75], [1.026, 4.792, 4.981], [-0.088, 9.996, 4.558], [4.146, 7.474, 2.655], [6.901, 8.256, 4.61], [1.971, 3.436, 3.627], [3.057, 7.979, 4.209], [5.046, 4.194, 6.951], [2.333, 1.742, 4.914], [5.618, 2.347, 6.356], [9.872, 0.572, 5.287], [7.57, 2.533, 5.751], [1.544, 9.102, 3.87], [0.983, 5.385, 6.872], [2.018, 6.307, 4.3], [8.725, 8.243, 5.782], [9.403, 6.454, 6.39], [8.717, 4.309, 6.109], [5.617, 9.168, 6.042], [10.53, 9.066, 6.431], [4.279, 2.08, 8.061], [5.564, 0.263, 6.567], [1.72, 0.124, 5.932], [3.958, 7.954, 6.117], [6.887, 7.56, 6.973], [8.797, 1.012, 6.78], [7.66, 9.826, 6.836], [9.74, 2.813, 7.216], [-0.152, 6.857, 7.828], [7.726, 4.499, 7.956], [0.732, 10.249, 7.7], [0.517, 3.438, 7.92], [1.548, 3.061, 6.13], [6.206, 5.764, 7.69], [1.466, 8.172, 7.661], [6.846, 1.814, 8.203], [5.192, 9.052, 8.168], [3.387, 7.977, 8.179], [6.962, 5.309, 5.578], [6.879, 6.044, 4.958], [6.892, 8.544, 3.691], [1.034, 0.885, 3.479], [0.503, 1.544, 3.021], [2.618, 3.776, 3.006], [4.565, 9.685, 4.312], [4.377, 10.627, 4.22], [3.936, 6.808, 2.0], [4.175, 6.167, 8.356], [4.052, 3.938, 8.819], [9.39, 8.095, 8.75], [9.996, 0.179, 8.228], [10.335, 5.06, 8.656], [5.796, 4.385, 9.561], [2.762, 10.173, 8.558], [5.284, 0.353, 8.636], [7.341, 8.718, 8.767], [0.991, 1.5, 8.363], [3.865, 2.815, 10.688], [7.428, 3.217, 9.613], [-0.025, 3.129, 10.274], [0.404, 6.898, 9.993], [5.1, 9.067, 13.179], [6.819, 6.85, 9.436], [0.435, 9.852, 9.721], [4.394, 0.231, 10.47], [6.708, 10.476, 9.565], [10.742, 1.057, 9.973], [8.297, 4.736, 10.763], [10.258, 5.127, 10.63], [8.829, 1.76, 10.195], [2.275, 10.176, 10.594], [2.062, 4.024, 9.18], [6.481, 1.991, 11.034], [7.93, 8.7, 10.824], [2.959, 8.12, 10.28], [10.007, 8.574, 10.665], [5.43, 7.785, 11.606], [7.361, 6.643, 11.35], [5.754, 2.056, 13.87], [7.61, 11.106, 11.292], [4.818, 1.546, 11.941], [1.604, 1.167, 11.042], [9.591, 10.493, 11.274], [6.2, -0.183, 12.425], [0.883, 5.013, 11.815], [1.934, 3.272, 11.107], [9.416, 6.815, 11.586], [3.324, 5.32, 11.132], [3.285, 10.311, 12.651], [0.837, 8.609, 11.962], [1.936, 6.752, 11.394], [4.733, 7.671, 10.934], [2.726, 10.382, 13.441], [2.88, 2.701, 13.43], [0.783, 8.8, 12.909], [7.284, 8.013, 13.761], [4.722, 9.601, 15.453], [3.001, 7.303, 13.603], [6.054, 5.058, 12.778], [8.618, 1.39, 13.462], [4.195, 5.235, 11.573], [6.734, 1.834, 13.883], [5.663, 2.975, 14.17]], "held_atoms": [0, 1, 2, 3, 4, 5, 6, 7, 8, 9, 10, 11, 12, 13, 14, 15, 16, 17, 18, 19, 20, 21, 22, 23, 24, 25, 26, 27, 28, 29, 30, 31, 32, 33, 34, 35, 36, 37, 38, 39, 40, 41, 42, 43, 44, 45, 46, 47, 48], "kicked_atoms": [63, 98], "direction_of_the_kick": [0, 0, 1], "moves_of_over_0.2_Å_by_the_end_of_the_trial_at_9.829_eV": {"O 59": [-0.07, 0.12, 0.26], "Hf 63": [-0.05, -0.16, 4.82], "O 69": [0.18, -0.21, -0.11], "Hf 72": [-0.01, 0.22, -0.02], "O 74": [0.03, -0.11, 0.22], "O 76": [-0.17, 0.24, 0.02], "O 78": [0.47, -0.35, 0.37], "Hf 79": [-0.05, -0.32, -0.11], "O 80": [-0.7, 0.17, 0.21], "Hf 82": [-0.05, 0.14, 0.28], "O 85": [-0.62, -0.08, 4.84], "O 86": [0.13, 0.17, -0.14], "O 89": [0.15, 0.91, 0.96], "O 90": [-0.26, 0.57, -0.08], "O 91": [-0.09, -0.12, 0.4], "Hf 92": [-0.04, 0.27, 0.1], "H 93": [0.99, 0.65, 0.7], "H 94": [-0.3, 0.75, -0.15], "Cl 95": [-0.62, 0.56, 0.05], "H 96": [-0.15, 0.22, 0.25], "Cl 97": [-0.12, 0.47, 5.57], "Cl 98": [-1.06, -0.56, 4.45], "Cl 99": [1.52, -0.12, 2.97], "Cl 100": [0.74, -0.27, 0.19], "Cl 101": [-1.96, -1.85, -0.27], "H 102": [0.23, 1.29, 0.57], "H 103": [-1.05, -1.49, 2.89], "H 104": [-0.44, -0.13, 0.62]}}, "run_times": ["r²SCAN relaxation in VASP (105 atoms): 784 s on 32 vCPUs (AMD EPYC).", "single point in VASP (r²SCAN), 10 runs (99 to 105 atoms): 106 to 1,595 s each on 32 vCPUs (AMD EPYC, Intel Xeon).", "single points of a free atom or molecule in VASP, in several spin states (r²SCAN), 7 runs (2 to 6 atoms): 142 to 329 s each on 16 vCPUs (AMD EPYC, Intel Xeon).", "a leg of a r²SCAN trajectory in VASP, 29 runs (105 atoms): 818 to 4,955 s each on 32 vCPUs (AMD EPYC, Intel Xeon).", "single points in VASP (r²SCAN, r²SCAN+rVV10, PBEsol, RPBE), 2 runs (103 to 105 atoms): 221 to 1,177 s each on 32 vCPUs (AMD EPYC).", "single points of a free atom or molecule in VASP, in several spin states (r²SCAN, r²SCAN+rVV10, PBEsol, RPBE) (2 atoms): 203 s on 16 vCPUs (Intel Xeon).", "r²SCAN single point in VASP, with Bader's charges by critic2 (105 atoms): 148 s on 32 vCPUs (Intel Xeon).", "single points in VASP (r²SCAN, HSE06), 2 runs (103 to 105 atoms): 924 to 2,822 s each on 32 vCPUs (Intel Xeon).", "single points of a free atom or molecule in VASP, in several spin states (r²SCAN, HSE06) (2 atoms): 272 s on 16 vCPUs (Intel Xeon)."]}